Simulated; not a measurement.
{"formula": "La2Cu2O2TeS", "space_group": "P4mm", "property": "band gap", "method": {"name": "HSE06, without phonons or spin–orbit coupling, but for the values that name the coupling", "program": "dft", "known_error": "In our tests on 80 compounds of Cu or Ag, HSE06 missed the measured gap by 0.35 eV on average, and was usually too narrow."}, "notes": ["The change that spin–orbit coupling makes to the gap is from HSE06 made self-consistent with it."], "structure": {"cell": {"a": 4.075, "c": 9.011}, "sites": [["La", "1a", 0, 0, 0], ["La", "1b", 0.5, 0.5, 0.2725], ["Cu", "2c", 0.5, 0, 0.6798], ["O", "2c", 0.5, 0, 0.1371], ["Te", "1a", 0, 0, 0.488], ["S", "1b", 0.5, 0.5, 0.8194]], "relaxed_in": "r²SCAN", "starting_structure": "a calculated one from the Open Quantum Materials Database"}, "values": {"band_gap_eV": 2.3, "gap_type": "direct", "valence_top_at": "Γ", "conduction_bottom_at": "Γ", "least_direct_gap_eV": 2.3, "band_gap_with_spin_orbit_eV": 2.12, "least_direct_gap_with_spin_orbit_eV": 2.12}, "ground_state": {"method": "r²SCAN", "program": "dft", "energy_above_hull_meV_per_atom": 25, "band_gap_eV": 1.6, "band_gap_with_spin_orbit_eV": 1.47, "magnetic_order": "none"}, "run_times": {"this_property": ["HSE06 single point with band energies (8 atoms, 64 k-points, bands at 1 k-point): 24 s on 16 vCPUs (AMD EPYC).", "HSE06 single point (8 atoms, 32 k-points): 8 s on 16 vCPUs (AMD EPYC).", "HSE06+SOC single point (8 atoms, 32 k-points): 51 s on 16 vCPUs (AMD EPYC).", "Together these used 22 vCPU-minutes."]}}